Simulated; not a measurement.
{"formula": "CeCu2NpO2Se2", "space_group": "P4mm", "property": "a calculation that gave no result", "of": {"calculation": "an absorption spectrum", "settings": {"gap": "HSE06", "wavelength": 589, "thickness": 500}}, "method": {"name": "an absorption spectrum, for the crystal as relaxed in r²SCAN", "program": "dft"}, "notes": ["The remaining notes are on the crystal's structure and ground state.", "r²SCAN leaves the 4f electron of trivalent Ce at the Fermi level, which can make an insulator a metal. A partly filled 4f shell has several states in r²SCAN, and a calculation can end in one that is up to 0.1 eV per atom above the lowest. r²SCAN binds monovalent Cu in oxides too weakly against divalent Cu and the metal, by about 0.1 eV for each Cu atom in our test against measurement. So it makes Cu₂O unstable against CuO and Cu, though the real one is stable.", "A partly filled 5f shell has several states in r²SCAN, and a calculation can end in one that is up to 0.1 eV per atom above the lowest, with another gap and another ranking of the magnetic orders.", "The ground state's moments on neptunium are the spins alone, without the orbital moments that spin–orbit coupling brings. The real moments on neptunium, and their order, may be quite different, or they may vanish.", "Beside the open 4f shell of trivalent Ce, Eu or Yb, the gap in r²SCAN usually opens at the 4f levels, and was 4 to 8 times too narrow in our tests on five oxides.", "r²SCAN can choose the wrong magnetic order, or give one to a crystal that really has none."], "caution": "The crystal's structure or ground state is in some doubt; see the notes after the results.", "structure": {"cell": {"a": 3.991, "c": 8.762}, "sites": [["Ce", "1a", 0, 0, 0], ["Cu", "2c", 0.5, 0, 0.3629], ["Np", "1b", 0.5, 0.5, 0.7174], ["O", "2c", 0.5, 0, 0.859], ["Se", "1a", 0, 0, 0.5352], ["Se", "1b", 0.5, 0.5, 0.1908]], "relaxed_in": "r²SCAN", "starting_structure": "a calculated one from the Open Quantum Materials Database"}, "ground_state": {"method": "r²SCAN", "program": "dft", "energy_above_hull_meV_per_atom": 66, "magnetic_order": "ferrimagnetic", "kind_of_order_is_decided_in_this_method": false}, "notes_on_the_results": {"notes": ["The electrons settled in another state when the spectrum was calculated.", "The remaining notes are on the crystal's structure and ground state.", "The magnetic order is undecided, since the states that were compared may fill their orbitals differently.", "An earlier run with moments ended about 11 meV per atom below the ground state that is given, in a state of the electrons that the final runs didn't find again. So the crystal's energy is probably too high by about that, and the differences between its magnetic orders are in doubt.", "In its magnetic order, a distortion shifts atoms by up to 0.01 Å, which is averaged out in the structure that is given."]}, "run_times": {"this_calculation": ["r²SCAN single point with independent-particle optics, with its SCF unconverged (16 atoms, 150 k-points, 104 empty bands, spin-polarised): 11 min on 16 vCPUs (Intel Xeon).", "r²SCAN single point with independent-particle optics (16 atoms, 150 k-points, 1 k-point for the optics, 68 empty bands, spin-polarised): 17 min on 16 vCPUs (Intel Xeon).", "Together these used 7.5 vCPU-hours."]}}